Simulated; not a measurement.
{"series": "Ions by the loss of Cl from IrCl3X, in the gas", "what_changes": "the ligand X", "about": "These values are gathered from the members' own records, and the series may have further members that aren't given here. A pair of members is compared in the methods that have both. The methods disagree on it if two put it in opposite orders, each by more than any stated margin, and it's otherwise too close to tell if one is within that margin. Signs are counted likewise. A percentage is null where the mean size is within the margin. Agreement between methods doesn't show that they're right.", "quantities": [{"quantity": "the threshold at 0 K of dissociative attachment, with the electron on what is lost, in eV", "methods_and_checks": ["A threshold is the least energy that an electron has to bring for the parts at rest, with no barrier or resonance calculated, and a negative one means that the step gives out energy. Single points in PySCF, in a triple-zeta basis with diffuse functions (quadruple zeta for CCSD(T)), on ωB97X-D3(BJ) structures, with a shared spin–orbit shift and, unless the value is vertical, zero-point energy. A member may never have been made. Each ion has the lowest form that any start reached. Other isomers weren't searched for, and may lie lower. Thresholds of attachment aren't checked against measurements."], "members": [{"member": "e⁻ + IrHCl3 → IrHCl2 + Cl⁻ (X = H)", "ωB97M-V": -1.25, "PBE0-D3(BJ)": -1.06, "r²SCAN-D4": -1.01, "B2GP-PLYP-D3(BJ)": -1.06, "CCSD(T)": -1.22}, {"member": "e⁻ + IrMeCl3 → IrMeCl2 + Cl⁻ (X = Me)", "ωB97M-V": -1.25, "PBE0-D3(BJ)": -1.07, "r²SCAN-D4": -1.01, "B2GP-PLYP-D3(BJ)": -1.06, "CCSD(T)": -1.22}, {"member": "e⁻ + IrFCl3 → IrFCl2 + Cl⁻ (X = F)", "ωB97M-V": -1.32, "PBE0-D3(BJ)": -1.0, "r²SCAN-D4": -0.72, "B2GP-PLYP-D3(BJ)": -1.08, "CCSD(T)": -1.19}, {"member": "e⁻ + IrCl4 → IrCl3 + Cl⁻ (X = Cl)", "ωB97M-V": -1.5, "PBE0-D3(BJ)": -1.17, "r²SCAN-D4": -0.94, "B2GP-PLYP-D3(BJ)": -1.25, "CCSD(T)": -1.36}, {"member": "e⁻ + IrCl3Br → IrCl2Br + Cl⁻ (X = Br)", "note": "The doublet of IrCl3Br lies too close to its quartet to be sure of its spin.", "ωB97M-V": -1.53, "PBE0-D3(BJ)": -1.2, "r²SCAN-D4": -0.98, "B2GP-PLYP-D3(BJ)": -1.29, "CCSD(T)": -1.42}, {"member": "e⁻ + IrCl3(NH2) → IrCl2(NH2) + Cl⁻ (X = NH2, amido)", "note": "In the reference determinant of B2GP-PLYP-D3(BJ), IrCl3(NH2) is a mixture of spins (⟨S²⟩ is 1.12, against 0.75 for a pure doublet), which makes B2GP-PLYP-D3(BJ) less sure.", "ωB97M-V": -1.25, "PBE0-D3(BJ)": -1.06, "r²SCAN-D4": -0.85, "B2GP-PLYP-D3(BJ)": -1.35, "CCSD(T)": -1.2}, {"member": "e⁻ + IrCl3(OH) → IrCl2(OH) + Cl⁻ (X = OH, hydroxo)", "note": "The triplet of IrCl2(OH) lies too close to its singlet to be sure of its spin.", "ωB97M-V": -1.34, "PBE0-D3(BJ)": -1.0, "r²SCAN-D4": -0.71, "B2GP-PLYP-D3(BJ)": -1.18, "CCSD(T)": -1.25}], "agreement": {"margin": 0.05, "all methods": {"on_each_member's_sign": {"agree": 7, "disagree": 0}, "on_each_pair's_order": {"agree": 4, "disagree": 12, "too_close_to_tell": 5}}, "PBE0-D3(BJ) against ωB97M-V": {"on_each_member's_sign": {"agree": 7, "disagree": 0}, "on_each_pair's_order": {"agree": 10, "disagree": 6, "too_close_to_tell": 5}, "mean_difference": 0.269, "mean_absolute_difference_as_percent_of_the_mean_size": 19.9, "mean_absolute_difference_in_changes_between_members_as_percent_of_their_mean_size": 62.9}, "r²SCAN-D4 against ωB97M-V": {"on_each_member's_sign": {"agree": 7, "disagree": 0}, "on_each_pair's_order": {"agree": 6, "disagree": 8, "too_close_to_tell": 7}, "mean_difference": 0.46, "mean_absolute_difference_as_percent_of_the_mean_size": 34.1, "mean_absolute_difference_in_changes_between_members_as_percent_of_their_mean_size": 143.4}, "B2GP-PLYP-D3(BJ) against ωB97M-V": {"on_each_member's_sign": {"agree": 7, "disagree": 0}, "on_each_pair's_order": {"agree": 10, "disagree": 4, "too_close_to_tell": 7}, "mean_difference": 0.167, "mean_absolute_difference_as_percent_of_the_mean_size": 14.5, "mean_absolute_difference_in_changes_between_members_as_percent_of_their_mean_size": 88.1}, "CCSD(T) against ωB97M-V": {"on_each_member's_sign": {"agree": 7, "disagree": 0}, "on_each_pair's_order": {"agree": 10, "disagree": 0, "too_close_to_tell": 11}, "mean_difference": 0.0829, "mean_absolute_difference_as_percent_of_the_mean_size": 6.1, "mean_absolute_difference_in_changes_between_members_as_percent_of_their_mean_size": 41.3}}}, {"quantity": "the threshold at 0 K of dissociative ionisation, in eV", "methods_and_checks": ["A threshold is the least energy that an electron has to bring for the parts at rest, with no barrier or resonance calculated, and a negative one means that the step gives out energy. Single points in PySCF, in a triple-zeta basis with diffuse functions (quadruple zeta for CCSD(T)), on ωB97X-D3(BJ) structures, with a shared spin–orbit shift and, unless the value is vertical, zero-point energy. A member may never have been made. Each ion has the lowest form that any start reached. Other isomers weren't searched for, and may lie lower. The check that follows covers only the members that are marked as within it. On 16 measured thresholds of dissociative ionisation (of halomethanes, three hydrides and three carbonyls), ωB97M-V is off by a mean of 0.25 eV (2.1%), which passes the limit of 3% that was set beforehand, as do its trends."], "members": [{"member": "e⁻ + IrHCl3 → IrHCl2⁺ + Cl + 2 e⁻ (X = H)", "ωB97M-V": 12.1, "PBE0-D3(BJ)": 12.0, "r²SCAN-D4": 12.01, "B2GP-PLYP-D3(BJ)": 12.06, "CCSD(T)": 12.03}, {"member": "e⁻ + IrMeCl3 → IrMeCl2⁺ + Cl + 2 e⁻ (X = Me)", "note": "The methods disagree on the spin of IrMeCl2⁺: the doublet is lower in B2GP-PLYP-D3(BJ), by up to 0.07 eV. The relaxed IrMeCl2⁺ is taken as the quartet in every method.", "ωB97M-V": 11.72, "PBE0-D3(BJ)": 11.63, "r²SCAN-D4": 11.61, "B2GP-PLYP-D3(BJ)": 11.72, "CCSD(T)": 11.67}, {"member": "e⁻ + IrFCl3 → IrFCl2⁺ + Cl + 2 e⁻ (X = F)", "note": "The methods disagree on the spin of IrFCl2⁺: the quartet is lower in r²SCAN-D4, by up to 0.03 eV. The relaxed IrFCl2⁺ is taken as the doublet in every method.", "ωB97M-V": 12.2, "PBE0-D3(BJ)": 12.28, "r²SCAN-D4": 12.4, "B2GP-PLYP-D3(BJ)": 12.09, "CCSD(T)": 12.15}, {"member": "e⁻ + IrCl4 → IrCl3⁺ + Cl + 2 e⁻ (X = Cl)", "note": "The quartet of IrCl3⁺ lies too close to its doublet to be sure of its spin.", "ωB97M-V": 11.67, "PBE0-D3(BJ)": 11.73, "r²SCAN-D4": 11.82, "B2GP-PLYP-D3(BJ)": 11.52, "CCSD(T)": 11.59}, {"member": "e⁻ + IrCl3Br → IrCl2Br⁺ + Cl + 2 e⁻ (X = Br)", "note": "The methods disagree on the spin of IrCl2Br⁺: the doublet is lower in B2GP-PLYP-D3(BJ), by up to 0.04 eV. The relaxed IrCl2Br⁺ is taken as the quartet in every method. The doublet of IrCl3Br lies too close to its quartet to be sure of its spin.", "ωB97M-V": 11.65, "PBE0-D3(BJ)": 11.66, "r²SCAN-D4": 11.72, "B2GP-PLYP-D3(BJ)": 11.5, "CCSD(T)": 11.58}, {"member": "e⁻ + IrCl3(NH2) → IrCl2(NH2)⁺ + Cl + 2 e⁻ (X = NH2, amido)", "note": "In the reference determinant of B2GP-PLYP-D3(BJ), IrCl3(NH2) is a mixture of spins (⟨S²⟩ is 1.12, against 0.75 for a pure doublet), which makes B2GP-PLYP-D3(BJ) less sure.", "ωB97M-V": 11.01, "PBE0-D3(BJ)": 10.93, "r²SCAN-D4": 10.96, "B2GP-PLYP-D3(BJ)": 10.71, "CCSD(T)": 10.94}, {"member": "e⁻ + IrCl3(OH) → IrCl2(OH)⁺ + Cl + 2 e⁻ (X = OH, hydroxo)", "ωB97M-V": 11.49, "PBE0-D3(BJ)": 11.53, "r²SCAN-D4": 11.61, "B2GP-PLYP-D3(BJ)": 11.33, "CCSD(T)": 11.42}], "agreement": {"margin": 0.05, "all methods": {"on_each_member's_sign": {"agree": 7, "disagree": 0}, "on_each_pair's_order": {"agree": 16, "disagree": 2, "too_close_to_tell": 3}}, "PBE0-D3(BJ) against ωB97M-V": {"on_each_member's_sign": {"agree": 7, "disagree": 0}, "on_each_pair's_order": {"agree": 18, "disagree": 0, "too_close_to_tell": 3}, "mean_difference": -0.0114, "mean_absolute_difference_as_percent_of_the_mean_size": 0.6, "mean_absolute_difference_in_changes_between_members_as_percent_of_their_mean_size": 19.8}, "r²SCAN-D4 against ωB97M-V": {"on_each_member's_sign": {"agree": 7, "disagree": 0}, "on_each_pair's_order": {"agree": 17, "disagree": 1, "too_close_to_tell": 3}, "mean_difference": 0.0414, "mean_absolute_difference_as_percent_of_the_mean_size": 1.0, "mean_absolute_difference_in_changes_between_members_as_percent_of_their_mean_size": 32.5}, "B2GP-PLYP-D3(BJ) against ωB97M-V": {"on_each_member's_sign": {"agree": 7, "disagree": 0}, "on_each_pair's_order": {"agree": 18, "disagree": 0, "too_close_to_tell": 3}, "mean_difference": -0.13, "mean_absolute_difference_as_percent_of_the_mean_size": 1.1, "mean_absolute_difference_in_changes_between_members_as_percent_of_their_mean_size": 24.3}, "CCSD(T) against ωB97M-V": {"on_each_member's_sign": {"agree": 7, "disagree": 0}, "on_each_pair's_order": {"agree": 19, "disagree": 0, "too_close_to_tell": 2}, "mean_difference": -0.0657, "mean_absolute_difference_as_percent_of_the_mean_size": 0.6, "mean_absolute_difference_in_changes_between_members_as_percent_of_their_mean_size": 2.7}}}, {"quantity": "the threshold at 0 K of dissociative attachment, with the electron on what remains, in eV", "methods_and_checks": ["A threshold is the least energy that an electron has to bring for the parts at rest, with no barrier or resonance calculated, and a negative one means that the step gives out energy. Single points in PySCF, in a triple-zeta basis with diffuse functions (quadruple zeta for CCSD(T)), on ωB97X-D3(BJ) structures, with a shared spin–orbit shift and, unless the value is vertical, zero-point energy. A member may never have been made. Each ion has the lowest form that any start reached. Other isomers weren't searched for, and may lie lower. Thresholds of attachment aren't checked against measurements."], "members": [{"member": "e⁻ + IrHCl3 → IrHCl2⁻ + Cl (X = H)", "ωB97M-V": -0.67, "PBE0-D3(BJ)": -0.36, "r²SCAN-D4": -0.14, "B2GP-PLYP-D3(BJ)": -0.5, "CCSD(T)": -0.67}, {"member": "e⁻ + IrMeCl3 → IrMeCl2⁻ + Cl (X = Me)", "ωB97M-V": -0.49, "PBE0-D3(BJ)": -0.19, "r²SCAN-D4": 0.04, "B2GP-PLYP-D3(BJ)": -0.33, "CCSD(T)": -0.5}, {"member": "e⁻ + IrFCl3 → IrFCl2⁻ + Cl (X = F)", "ωB97M-V": -1.14, "PBE0-D3(BJ)": -0.63, "r²SCAN-D4": -0.15, "B2GP-PLYP-D3(BJ)": -0.84, "CCSD(T)": -1.0}, {"member": "e⁻ + IrCl4 → IrCl3⁻ + Cl (X = Cl)", "note": "The quartet of IrCl3⁻ lies too close to its doublet to be sure of its spin.", "ωB97M-V": -1.47, "PBE0-D3(BJ)": -0.92, "r²SCAN-D4": -0.47, "B2GP-PLYP-D3(BJ)": -1.11, "CCSD(T)": -1.29}, {"member": "e⁻ + IrCl3Br → IrCl2Br⁻ + Cl (X = Br)", "note": "The doublet of IrCl3Br lies too close to its quartet to be sure of its spin. The quartet of IrCl2Br⁻ lies too close to its doublet to be sure of its spin.", "ωB97M-V": -1.48, "PBE0-D3(BJ)": -0.94, "r²SCAN-D4": -0.5, "B2GP-PLYP-D3(BJ)": -1.12, "CCSD(T)": -1.34}, {"member": "e⁻ + IrCl3(NH2) → IrCl2(NH2)⁻ + Cl (X = NH2, amido)", "note": "In the reference determinant of B2GP-PLYP-D3(BJ), IrCl3(NH2) is a mixture of spins (⟨S²⟩ is 1.12, against 0.75 for a pure doublet), which makes B2GP-PLYP-D3(BJ) less sure.", "ωB97M-V": -0.15, "PBE0-D3(BJ)": 0.2, "r²SCAN-D4": 0.54, "B2GP-PLYP-D3(BJ)": -0.07, "CCSD(T)": -0.02}, {"member": "e⁻ + IrCl3(OH) → IrCl2(OH)⁻ + Cl (X = OH, hydroxo)", "ωB97M-V": -0.81, "PBE0-D3(BJ)": -0.32, "r²SCAN-D4": 0.12, "B2GP-PLYP-D3(BJ)": -0.51, "CCSD(T)": -0.69}], "agreement": {"margin": 0.05, "all methods": {"on_each_member's_sign": {"agree": 4, "disagree": 2, "too_close_to_tell": 1}, "on_each_pair's_order": {"agree": 17, "disagree": 2, "too_close_to_tell": 2}}, "PBE0-D3(BJ) against ωB97M-V": {"on_each_member's_sign": {"agree": 6, "disagree": 1}, "on_each_pair's_order": {"agree": 19, "disagree": 0, "too_close_to_tell": 2}, "mean_difference": 0.436, "mean_absolute_difference_as_percent_of_the_mean_size": 49.1, "mean_absolute_difference_in_changes_between_members_as_percent_of_their_mean_size": 21.3}, "r²SCAN-D4 against ωB97M-V": {"on_each_member's_sign": {"agree": 4, "disagree": 2, "too_close_to_tell": 1}, "on_each_pair's_order": {"agree": 17, "disagree": 2, "too_close_to_tell": 2}, "mean_difference": 0.807, "mean_absolute_difference_as_percent_of_the_mean_size": 91.0, "mean_absolute_difference_in_changes_between_members_as_percent_of_their_mean_size": 40.8}, "B2GP-PLYP-D3(BJ) against ωB97M-V": {"on_each_member's_sign": {"agree": 7, "disagree": 0}, "on_each_pair's_order": {"agree": 19, "disagree": 0, "too_close_to_tell": 2}, "mean_difference": 0.247, "mean_absolute_difference_as_percent_of_the_mean_size": 27.9, "mean_absolute_difference_in_changes_between_members_as_percent_of_their_mean_size": 21.3}, "CCSD(T) against ωB97M-V": {"on_each_member's_sign": {"agree": 6, "disagree": 0, "too_close_to_tell": 1}, "on_each_pair's_order": {"agree": 19, "disagree": 0, "too_close_to_tell": 2}, "mean_difference": 0.1, "mean_absolute_difference_as_percent_of_the_mean_size": 11.6, "mean_absolute_difference_in_changes_between_members_as_percent_of_their_mean_size": 13.6}}}]}